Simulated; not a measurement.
{"material": "amorphous Ge₂₂In₁₃Se₆₅", "family": "infrared chalcogenide glasses", "design": {"base": "Se", "second": "In", "second_percent": 13, "third": "Ge", "third_percent": 22, "fourth": null, "fourth_percent": 0}, "nominal_atomic_percent": {"Ge": 22.0, "In": 13.0, "Se": 65.0}, "method": "One cell of this glass, which learned potentials quenched from the melt and DFT then relaxed. One cell's values scatter about the glass's. The melts were cooled under a load, which was chosen to bring six trial glasses near their measured densities. So fast a quench leaves more disorder than a real glass has, and the composition may really crystallise or unmix. VASP then calculated the cells in r²SCAN+rVV10 at one k-point, without spin. A cell counts as relaxed if no force is over 0.15 eV/Å. A learned potential proposes how the ions follow a strain or a field, and directions in which it slides are pinned. That can leave one cell's modulus a fifth too high. The moduli are Voigt's averages, an upper bound. Neighbours are counted within 0.4 Å of the sum of their covalent radii but not across four-membered rings, and their means are over the atoms. The mean bond length averages each kind of bond's median. The formation energy is from the elements' crystals and molecules, whose runs had their own cutoff and k-meshes, with no correction. The electrons' responses are plain r²SCAN's. The spectrum is of independent electrons on a finer mesh, with the empty bands raised by HSE06's shift. Tauc's line is fitted where α is 100,000 to 400,000 per cm. The index is at 1550 nm, from that spectrum alone. The index leaves out the defects' absorption, below the Tauc gap or under 0.25 eV in r²SCAN. A nearly gapless cell's index can be a fifth from the others'.", "check_against_measurements": {"summary": "Against measurements on chalcogenide films and glasses, this method's mean error, and its root-mean-square error in a change, were: density 3% low and 4% (32 cases, and 1 with no value); Young's modulus 14% low and 20% (32 cases); index 7% high and 11% (18 cases); dielectric constant κ 4% high and 24% (8 cases, and 2 with no value); Tauc gap 22% low and 29% (27 cases). Over amorphous materials of all sorts, they were 1% high and 2% for 50 bond lengths, and 1% high and 13% for 53 coordination numbers. Between like materials the Tauc gap did no better than predicting no change. There were too few cases to judge dielectric constant κ. No formation energy or thermal conductivity was compared.", "properties": {"density": {"bar": "met", "least_change_taken_as_resolved": "10%"}, "Young's modulus": {"bar": "missed, with an error in a change of 20%, against a bar of 13% and 44% for predicting no change", "least_change_taken_as_resolved": "22%"}, "refractive index": {"bar": "missed, with an error in a change of 11%, against a bar of 3.5% and 22% for predicting no change", "least_change_taken_as_resolved": "13%"}, "mean bond length": {"bar": "missed, with an error in a change of 2.7% among films, against a bar of 2% and 22% for predicting no change", "least_change_taken_as_resolved": "4%"}, "mean coordination number": {"bar": "missed, with an error in a change of 13% (15% among films), against a bar of 10% and 69% for predicting no change", "least_change_taken_as_resolved": "17%"}}, "failed": {"Tauc gap, between like materials": "an error in a change of 29%, against a bar of 9% and 24% for predicting no change"}}, "atoms_in_the_cell": {"Ge": 22, "In": 12, "Se": 64}, "density_g_per_cm3": 4.565, "youngs_modulus_gpa": 17.377, "mean_coordination": 2.878, "mean_bond_length_angstrom": 2.476, "formation_energy_ev_per_atom": -0.311, "bulk_modulus_gpa": 15.049, "shear_modulus_gpa": 6.645, "failures": [], "structure_from_the_learned_potential": {"cubic_cell_side_angstrom": 14.191, "positions_angstrom": {"Ge": [[6.184, 12.272, 8.291], [12.045, 9.03, 6.236], [0.003, 4.268, 5.508], [1.63, 1.741, 3.711], [13.072, 12.274, 6.31], [13.134, 8.649, 14.142], [6.562, 9.279, 10.125], [10.738, 11.145, 0.159], [4.93, 7.842, 2.808], [12.813, 10.668, 3.086], [10.934, 5.965, 5.153], [5.258, 11.233, 2.218], [5.965, 1.724, 7.126], [6.182, 5.196, 0.739], [3.33, 7.87, 8.562], [10.651, 0.088, 8.35], [7.237, 6.259, 11.653], [5.027, 4.638, 8.898], [0.218, 9.969, 8.854], [3.036, 0.218, 11.765], [12.653, 5.068, 13.886], [7.793, 12.859, 1.318]], "In": [[8.798, 2.194, 0.336], [7.825, 13.066, 5.363], [3.686, 13.484, 4.925], [12.639, 3.143, 10.279], [4.865, 2.87, 12.776], [1.962, 6.587, 0.593], [10.167, 3.084, 6.475], [1.722, 0.78, 0.507], [0.005, 13.416, 10.129], [10.709, 14.053, 12.075], [3.981, 9.816, 5.734], [12.102, 3.434, 3.013]], "Se": [[13.092, 5.797, 3.985], [8.773, 1.532, 12.123], [13.338, 11.075, 10.602], [8.92, 9.108, 10.112], [5.362, 0.472, 11.893], [10.085, 8.145, 5.175], [11.85, 6.887, 0.999], [13.002, 0.036, 7.766], [0.915, 11.34, 7.039], [7.33, 3.543, 6.382], [5.646, 8.386, 8.085], [5.637, 7.995, 11.853], [10.293, 2.319, 9.083], [11.09, 11.109, 6.771], [10.978, 5.381, 7.39], [0.518, 4.412, 0.633], [0.828, 7.994, 12.915], [13.017, 8.098, 8.207], [3.215, 5.834, 9.789], [11.35, 9.476, 12.802], [3.492, 1.055, 2.454], [6.251, 2.821, 0.899], [5.367, 9.268, 0.935], [1.948, 4.021, 4.172], [9.037, 0.42, 2.255], [2.255, 9.399, 9.98], [6.483, 5.656, 7.328], [5.93, 11.513, 10.518], [13.704, 9.058, 4.56], [2.455, 7.822, 6.406], [2.417, 13.992, 9.567], [2.243, 2.376, 12.593], [9.671, 4.319, 3.984], [11.367, 3.128, 0.542], [8.166, 5.851, 13.781], [6.273, 5.894, 2.94], [12.744, 2.351, 5.364], [12.121, 5.324, 11.61], [1.975, 12.881, 13.234], [6.476, 4.07, 10.81], [8.507, 11.583, 13.659], [0.053, 10.34, 1.248], [4.033, 12.015, 7.257], [4.251, 5.575, 13.618], [13.207, 12.846, 4.013], [5.934, 0.691, 4.92], [11.981, 13.09, 14.111], [1.682, 0.593, 5.777], [6.032, 8.73, 4.683], [3.992, 2.705, 7.977], [0.525, 5.089, 7.646], [10.592, 10.244, 2.38], [13.117, 1.03, 11.717], [9.967, 0.289, 5.977], [8.926, 6.758, 10.069], [2.612, 7.459, 2.958], [3.231, 11.319, 3.509], [14.012, 1.256, 2.232], [7.046, 0.302, 8.654], [7.751, 11.1, 7.029], [7.516, 11.365, 3.227], [5.479, 13.077, 0.752], [0.549, 3.036, 8.77], [9.971, 12.701, 9.9]]}}, "structure_relaxed_by_dft": {"cubic_cell_side_angstrom": 14.295, "positions_angstrom": {"Ge": [[6.449, 12.264, 8.053], [12.127, 9.109, 6.362], [0.083, 4.29, 5.577], [1.691, 1.671, 3.746], [13.147, 12.386, 6.517], [13.161, 8.767, 0.0], [6.664, 9.315, 9.954], [10.706, 11.27, 0.215], [4.761, 7.94, 2.774], [12.77, 10.745, 3.16], [11.053, 5.999, 5.232], [5.048, 11.284, 2.004], [6.045, 1.668, 7.125], [6.095, 5.346, 0.664], [3.409, 7.959, 8.522], [10.795, 0.254, 8.624], [7.203, 6.309, 11.662], [5.012, 4.641, 8.909], [0.279, 10.023, 8.871], [3.025, 0.263, 11.813], [12.73, 5.109, 14.059], [7.59, 12.946, 1.267]], "In": [[8.746, 2.209, 0.32], [9.432, 12.437, 4.838], [3.982, 13.664, 4.949], [13.04, 3.124, 10.522], [4.787, 2.974, 12.833], [1.892, 6.677, 0.636], [10.66, 3.035, 6.61], [1.716, 0.814, 0.498], [0.0, 13.437, 10.356], [10.764, 14.221, 12.309], [3.967, 10.014, 5.692], [12.311, 3.457, 3.038]], "Se": [[13.23, 5.834, 4.043], [8.92, 1.72, 12.173], [13.423, 11.045, 10.631], [9.012, 8.969, 9.979], [5.344, 0.579, 11.953], [10.17, 8.199, 5.327], [11.902, 6.974, 1.023], [13.133, 0.042, 7.95], [0.945, 11.48, 7.102], [7.694, 3.4, 7.376], [5.667, 8.485, 7.948], [5.7, 8.119, 11.749], [10.695, 2.508, 9.357], [11.247, 11.153, 7.184], [11.147, 5.446, 7.47], [0.471, 4.466, 0.767], [0.766, 8.142, 13.072], [13.225, 8.101, 8.219], [3.243, 5.93, 9.771], [11.392, 9.62, 12.944], [3.524, 1.137, 2.373], [6.199, 2.968, 0.832], [4.891, 9.258, 0.783], [2.007, 3.967, 4.241], [8.849, 0.427, 2.216], [2.311, 9.459, 9.986], [6.512, 5.453, 7.259], [6.169, 11.564, 10.342], [13.753, 9.212, 4.659], [2.46, 7.965, 6.383], [2.369, 14.088, 9.628], [2.179, 2.419, 12.657], [9.846, 4.241, 4.169], [11.387, 3.21, 0.6], [8.084, 6.028, 13.843], [6.148, 6.007, 2.877], [13.021, 2.32, 5.423], [12.405, 5.352, 11.752], [1.976, 13.006, 13.294], [6.428, 4.11, 10.89], [8.532, 11.762, 13.7], [14.255, 10.437, 1.348], [4.186, 12.166, 7.228], [4.146, 5.703, 13.658], [12.968, 12.934, 4.191], [6.068, 0.898, 4.915], [11.995, 13.204, 0.085], [1.743, 0.421, 5.73], [5.973, 8.897, 4.545], [4.061, 2.657, 8.052], [0.586, 5.081, 7.746], [10.569, 10.24, 2.402], [13.281, 0.965, 11.988], [9.716, 0.537, 6.52], [8.918, 6.624, 10.067], [2.482, 7.414, 3.058], [3.161, 11.56, 3.506], [14.115, 1.249, 2.286], [6.857, 0.184, 8.776], [7.864, 10.974, 6.827], [7.161, 11.471, 3.101], [5.321, 13.068, 0.44], [0.743, 3.01, 8.833], [10.095, 12.911, 10.105]]}}, "run_times": ["melt and quench on a learned NEP in LAMMPS, and an anneal on PET-MAD-S 1.6, 6 runs (98 to 105 atoms): 741 to 1,215 s each on 4 vCPUs (AMD EPYC, Intel Xeon).", "r²SCAN+rVV10 relaxation in VASP, 6 runs (98 to 105 atoms): 489 to 2,187 s each on 16 vCPUs (AMD EPYC, Intel Xeon).", "r²SCAN response to a field in VASP, 4 runs (98 to 105 atoms): 1,070 to 2,594 s each on 16 vCPUs (AMD EPYC, Intel Xeon).", "r²SCAN+rVV10 force constants in VASP, 4 runs (98 to 105 atoms): 415 to 974 s each on 16 vCPUs (AMD EPYC).", "r²SCAN+rVV10 elastic constants in VASP, 6 runs (98 to 105 atoms): 846 to 1,473 s each on 16 vCPUs (AMD EPYC).", "HSE06 levels in VASP, 4 runs (98 to 105 atoms): 180 to 359 s each on 16 vCPUs (AMD EPYC, Intel Xeon).", "r²SCAN optical spectrum in VASP, 4 runs (98 to 105 atoms): 445 to 1,115 s each on 16 vCPUs (AMD EPYC, Intel Xeon)."]}